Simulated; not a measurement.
{"formula": "Yb2In3Ga", "space_group": "P3m1", "property": "electric field gradients and quadrupole couplings", "method": {"name": "r²SCAN", "program": "dft", "known_error": "In our tests on 74 crystals, 83 quadrupole couplings of various elements lay typically 10% from the measured ones, and within 25% four times in five, though small ones can be far off."}, "notes": ["The gradients are for atoms at rest. Vzz is the tensor's principal value of largest size. A coupling is the size of eQVzz/h, for the isotope's tabulated quadrupole moment Q (Stone, IAEA, INDC(NDS)-0833, 2021). A site's number counts its element's sites in the structure's order.", "Spin–orbit coupling is left out, which can move the gradients at and beside Yb and In. In our tests it moved some heavy elements' by next to nothing, and Bi's in Bi₂Se₃ by over half.", "The remaining notes are on the crystal's structure and ground state.", "r²SCAN binds trivalent Yb too weakly, by about 0.6 eV for each Yb atom beyond its usual error, and divalent YbCl₂ by 0.4, in our tests against measurement. It also puts Yb's filled 4f levels too high, which narrows the gap of a compound of divalent Yb or closes it."], "caution": "Some of these results are doubtful; see the notes after them.", "structure": {"cell": {"a": 4.781, "c": 7.495}, "sites": [["Yb", "1a", 0, 0, 0], ["Yb", "1a", 0, 0, 0.4852], ["In", "1b", "1/3", "2/3", 0.212], ["In", "1b", "1/3", "2/3", 0.7936], ["In", "1c", "2/3", "1/3", 0.6949], ["Ga", "1c", "2/3", "1/3", 0.3001]], "relaxed_in": "r²SCAN", "starting_structure": "a calculated one from the Open Quantum Materials Database"}, "values": {"sites": {"Yb1": {"Vzz_1e21_V_per_m2": null}, "Yb2": {"Vzz_1e21_V_per_m2": null}, "In1": {"Vzz_1e21_V_per_m2": 4.27, "asymmetry": 0.0, "isotope": "115In", "quadrupole_coupling_size_MHz": 79.7, "highest_NQR_line_MHz": 13.3}, "In2": {"Vzz_1e21_V_per_m2": 5.12, "asymmetry": 0.0, "isotope": "115In", "quadrupole_coupling_size_MHz": 95.5, "highest_NQR_line_MHz": 15.9}, "In3": {"Vzz_1e21_V_per_m2": 4.95, "asymmetry": 0.0, "isotope": "115In", "quadrupole_coupling_size_MHz": 92.3, "highest_NQR_line_MHz": 15.4}, "Ga": {"Vzz_1e21_V_per_m2": 1.91, "asymmetry": 0.0, "Vzz_axis": "along c (towards a neighbouring In)", "isotope": "69Ga", "quadrupole_coupling_size_MHz": 7.88, "highest_NQR_line_MHz": 3.94}}}, "ground_state": {"method": "r²SCAN", "program": "dft", "energy_above_hull_meV_per_atom": 25, "magnetic_order": "none"}, "notes_on_the_results": {"notes": ["In 10²¹ V/m², Vzz comes out as −2.09 (asymmetry 0.00) at Yb1 and −3.0 (asymmetry 0.00) at Yb2. That isn't given as a value, since the f shell may be partly filled, and this calculation can't be relied on for which of its orbitals are filled.", "By Löwdin's projections, Ga's p orbital along the axis of Vzz holds 0.68 electrons, and the two across it 0.74 each on average. These counts move charge from anions to cations, so they compare only between sites with like neighbours, and to about 0.03 electron. In our tests an imbalance of under 0.2 electron followed the gradient poorly.", "At In1, In2 and In3, a coarser mesh of k-points may change the gradient by up to a quarter, or by 0.04 × 10²¹ V/m² where it is small.", "The remaining notes are on the crystal's structure and ground state.", "Spin–orbit coupling takes the ground state's density of states at the Fermi level from 0.30 to 1.52 per eV per atom. So large a change may come from a sharp peak, and is then unreliable."]}, "run_times": {"this_property": ["r²SCAN single point with electric field gradients (6 atoms, 3,179 k-points): 1.7 min on 16 vCPUs (Intel Xeon).", "r²SCAN single point with electric field gradients (6 atoms, 1,521 k-points): 92 s on 4 vCPUs (Intel Xeon).", "r²SCAN single point (6 atoms, 756 k-points): 62 s on 4 vCPUs (Intel Xeon).", "Together these used 38 vCPU-minutes."]}}